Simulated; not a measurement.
{"formula": "CdS2", "space_group": "Pa-3", "property": "phonon spectrum", "method": {"name": "harmonic phonons by finite displacements in r²SCAN", "program": "The DFT code for the forces and phonopy 4.13 for the interpolation, with our own scripts for the force constants and sums", "known_error": "In our tests of r²SCAN on insulators without moments, the highest optical frequency at Γ, without any longitudinal shift, was typically 1.3% from the measured one (91 crystals) and the entropy at 298 K 1.2% (62), with nine in ten within about 6 and 4%, but one soft polar mode was 30% too low."}, "notes": ["The force constants are from frozen waves at 4 distinct wavevectors, on a superlattice that is at least 12 Å across.", "The LO–TO splitting is from Born charges and ε∞ found by perturbation theory with r²SCAN.", "The sums over the modes are given whether or not the crystal survives to each temperature, and leave out anharmonicity and thermal expansion.", "An instability between the calculated wavevectors could be missed, as could a weak one to a uniform strain.", "The Debye temperature is that of a Debye spectrum with the same mean frequency, and can lie far from the usual one, which rests on the sound waves.", "The dispersion's lines are in the reciprocal axes of the conventional cell, and run from Γ up to the wave that doubles the primitive cell. A point with * is interpolated, which is least sure for the lowest branches, and can make a real mode imaginary. At ζ = 0 the longitudinal modes have their shift for that direction.", "The remaining notes are on the crystal's structure and ground state.", "The gap in r²SCAN is typically 20 to 30% too narrow, by our tests."], "structure": {"cell": {"a": 6.346}, "sites": [["Cd", "4a", 0, 0, 0], ["S", "8c", 0.4054, 0.4054, 0.4054]], "relaxed_in": "r²SCAN", "starting_structure": "a calculated one from the Materials Project"}, "values": {"has_imaginary_modes": false, "highest_frequency_cm-1": 498, "optical_frequencies_at_gamma_cm-1": [54, 54, 54, 57, 57, 76, 87, 87, 87, 145, 145, 145, 158, 190, 190, 190, 207, 207, 216, 216, 216, 231, 231, 231, 239, 239, 246, 246, 246, 495, 495, 495, 498], "frequencies_at_zone_boundary_cm-1": {"X": [47, 47, 49, 49, 74, 74, 76, 76, 85, 85, 93, 93, 146, 146, 154, 154, 174, 174, 194, 194, 211, 211, 216, 216, 232, 232, 234, 234, 248, 248, 250, 250, 495, 495, 496, 496], "M": [57, 57, 57, 57, 69, 69, 69, 69, 111, 111, 111, 111, 137, 137, 137, 137, 181, 181, 181, 181, 203, 203, 203, 203, 244, 244, 244, 244, 248, 248, 248, 248, 495, 495, 495, 495], "R": [58, 58, 58, 58, 60, 60, 60, 60, 134, 134, 134, 134, 135, 135, 135, 135, 143, 143, 143, 143, 225, 225, 225, 225, 240, 240, 240, 240, 249, 249, 249, 249, 496, 496, 496, 496]}, "dispersion_cm-1": {"(ζ, 0, 0)": {"ζ = 0": [0, 0, 0, 54, 54, 54, 57, 57, 76, 87, 87, 88, 145, 145, 158, 171, 190, 190, 207, 207, 212, 216, 216, 216, 231, 231, 239, 239, 240, 246, 246, 246, 495, 495, 495, 498], "ζ = 1/4*": [29, 30, 52, 56, 59, 62, 64, 66, 76, 85, 88, 91, 146, 149, 155, 164, 174, 192, 193, 203, 207, 218, 219, 223, 224, 229, 234, 239, 247, 247, 248, 249, 495, 495, 495, 497], "ζ = 1/2": [47, 47, 49, 49, 74, 74, 76, 76, 85, 85, 93, 93, 146, 146, 154, 154, 174, 174, 194, 194, 211, 211, 216, 216, 232, 232, 234, 234, 248, 248, 250, 250, 495, 495, 496, 496]}, "(ζ, ζ, 0)": {"ζ = 0": [0, 0, 0, 54, 54, 54, 57, 57, 76, 87, 87, 88, 145, 145, 158, 171, 190, 190, 207, 207, 212, 216, 216, 216, 231, 231, 239, 239, 240, 246, 246, 246, 495, 495, 495, 498], "ζ = 1/4*": [39, 41, 53, 55, 61, 65, 72, 79, 83, 85, 96, 97, 137, 149, 152, 157, 176, 182, 190, 201, 202, 213, 214, 222, 229, 235, 236, 242, 243, 247, 249, 250, 495, 495, 495, 496], "ζ = 1/2": [57, 57, 57, 57, 69, 69, 69, 69, 111, 111, 111, 111, 137, 137, 137, 137, 181, 181, 181, 181, 203, 203, 203, 203, 244, 244, 244, 244, 248, 248, 248, 248, 495, 495, 495, 495]}, "(ζ, ζ, ζ)": {"ζ = 0": [0, 0, 0, 54, 54, 54, 57, 57, 76, 87, 87, 88, 145, 145, 158, 171, 190, 190, 207, 207, 212, 216, 216, 216, 231, 231, 239, 239, 240, 246, 246, 246, 495, 495, 495, 498], "ζ = 1/4*": [45, 45, 53, 53, 55, 66, 74, 74, 97, 100, 100, 108, 140, 140, 149, 158, 167, 167, 185, 185, 210, 215, 215, 228, 233, 233, 242, 242, 242, 247, 250, 250, 495, 495, 495, 496], "ζ = 1/2": [58, 58, 58, 58, 60, 60, 60, 60, 134, 134, 134, 134, 135, 135, 135, 135, 143, 143, 143, 143, 225, 225, 225, 225, 240, 240, 240, 240, 249, 249, 249, 249, 496, 496, 496, 496]}}, "density_of_states": {"bin_width_cm-1": 25, "percent_of_modes": [0, 3, 18, 6, 6, 9, 7, 6, 11, 21, 1, 0, 0, 0, 0, 0, 0, 0, 0, 11]}, "mean_frequency_cm-1": 193, "mean_frequency_by_element_cm-1": {"Cd": 89, "S": 245}, "debye_temperature_of_the_mean_frequency_K": 370, "widest_gap_cm-1": 244, "branch_groups": [{"branches": 32, "range_cm-1": [0, 251], "kinetic_energy_percent": {"S": 63, "Cd": 37}}, {"branches": 4, "range_cm-1": [495, 498], "kinetic_energy_percent": {"S": 100}}], "zero_point_energy_meV_per_atom": 35.9, "vibrational_free_energy_meV_per_atom": {"50 K": 35, "100 K": 31, "200 K": 11, "298 K": -18, "600 K": -151, "1000 K": -386}, "vibrational_entropy_J_per_K_mol_atoms": {"50 K": 4.4, "100 K": 12.1, "200 K": 24.6, "298 K": 33.3, "600 K": 49.8, "1000 K": 62.4}, "isochoric_heat_capacity_J_per_K_mol_atoms": {"50 K": 7.5, "100 K": 14.8, "200 K": 20.7, "298 K": 22.7, "600 K": 24.3, "1000 K": 24.7}, "isochoric_specific_heat_at_298_K_J_per_g_K": 0.386, "mean_on_site_force_constant_N_per_m": {"Cd": 68, "S": 141}, "rms_displacement_along_one_axis_at_298_K_Å": {"Cd": 0.12, "S": 0.1}, "rms_displacement_along_one_axis_at_0_K_Å": {"Cd": 0.045, "S": 0.053}}, "ground_state": {"method": "r²SCAN", "program": "dft", "energy_above_hull_meV_per_atom": 51, "magnetic_order": "none"}, "notes_on_the_results": {"notes": ["The optical frequencies at Γ are without the shift of the longitudinal modes, which takes none above the highest.", "The zone's boundary is listed only where a wave doubles the cell. The softest mode there has 82% of its kinetic energy on Cd and 18% on S, and moves the atoms mostly across the wavevector. Cd moves furthest."]}, "run_times": {"this_property": ["r²SCAN single point (12 atoms, 128 k-points): 11 s on 4 vCPUs (AMD EPYC).", "r²SCAN single point, 16 runs: from 12 s (12 atoms, 128 k-points) to 27 s (24 atoms, 64 k-points) on 16 vCPUs (AMD EPYC), summing to 5.1 min.", "r²SCAN DFPT permittivity and Born charges with their ground state (12 atoms, 54 k-points, further k-points of its own for the field's response): 13 s on 16 vCPUs (AMD EPYC).", "phonopy, phonon spectrum and thermal properties from given force constants (12 atoms): 2 s on 4 vCPUs (AMD EPYC).", "phonopy, phonon density of states from given force constants (12 atoms): 2 s on 4 vCPUs (AMD EPYC).", "phonopy, phonon dispersion from given force constants (12 atoms): 2 s on 4 vCPUs (AMD EPYC).", "Together these used 86 vCPU-minutes."]}}